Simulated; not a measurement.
{"formula": "Ba2Ag12Sb7", "space_group": "P-3", "property": "Bader charges", "method": {"name": "r²SCAN, with Bader's analysis of the density", "program": "our DFT code", "known_error": "In our tests on over 100 crystals, our DFT code's and VASP's mean charges of an element differed by 0.01 e in the median, and by about 0.3 e at most, in perchlorates, where our DFT code's match a calculation with all the electrons."}, "notes": ["Sites are numbered by element in the order of the structure's list, and are given only where an element's atoms differ by 0.05 e or more.", "A Bader charge is not an oxidation state: in a salt it's usually smaller, and in an alloy it also counts how the atoms share the space.", "Our own script averages the atoms' charges, and gives any maximum of the density on a bond between two like atoms of a non-metal or metalloid to those atoms.", "Electrons between the atoms, as in an electride, count as an atom's unless the density has a maximum there.", "The values leave out spin–orbit coupling."], "values": {"mean_charges_e": {"Ba": 1.33, "Ag": -0.07, "Sb": -0.26}, "charges_of_unlike_sites_e": {"Ag1": -0.15, "Ag2": 0.01, "Sb1": -0.08, "Sb2": -0.29}, "mean_basin_volumes_Å3": {"Ba": 27.6, "Ag": 20.7, "Sb": 28.4}}, "structure": {"cell": {"a": 10.971, "c": 4.812}, "sites": [["Ba", "2d", "1/3", "2/3", 0.2638], ["Ag", "6g", 0.0541, 0.4259, 0.6948], ["Ag", "6g", 0.1221, 0.2514, 0.3269], ["Sb", "1a", 0, 0, 0], ["Sb", "6g", 0.1051, 0.7007, 0.7991]], "relaxed_in": "r²SCAN", "starting_structure": "a calculated one from the Alexandria database"}, "ground_state": {"method": "r²SCAN", "program": "our DFT code", "energy_above_hull_meV_per_atom": 60, "magnetic_order": "none"}, "run_times": {"this_property": ["Our DFT code, r²SCAN single point with Bader charges (21 atoms, 250 k-points): 59 s on 16 vCPUs (Intel Xeon)."]}}